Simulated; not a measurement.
{"material": "amorphous Mg₀.₇Al₀.₃O₁.₁₅ on monolayer MoS₂", "family": "amorphous insulators on monolayer channels", "design": {"channel": "MoS2", "host": "Mg", "guest": "Al", "share": 0.3, "nitrogen": 0}, "what": "one periodic stack of amorphous Mg₀.₇Al₀.₃O₁.₁₅ and monolayer MoS₂, with two interfaces", "formula": "Al20Mg46Mo12H8O80S24", "method": "A stack is periodic, with one perfect trigonal prismatic sheet of 12 formula units between the two faces of a film of the insulator. The film was melted and quenched alone by the learned potential PET-MAD, with every mass set to 25 u, and four hydrogens on each face, which extra anions balance (two H₂O in an oxide). Restraints kept it within 21 Å, the anions apart, and each hydrogen on an anion near its face. That potential, with D3's dispersion, laid the sheet on the film and set the stack's height. Then r²SCAN+rVV10 relaxed its atoms for up to about eight steps at Γ, and r²SCAN at one other k-point lined up the sheet and the film's middle by the potentials at their atoms. The insulator's edges are medians over 6 cells of the glass alone, which PET-MAD quenched and r²SCAN relaxed. They are from PBE0 with 1/ε∞ of exact exchange, in one snapshot of PET-MAD's zero-point and 300 K vibrations. The sheet is cut from the 2H crystal, as r²SCAN+rVV10 relaxes that. Its edges are the free sheet's in HSE06, each moved as spin–orbit coupling moves r²SCAN's. The code is our DFT code, but for the crystal, the spin–orbit shifts and the glass's ε∞, which are VASP's.", "check_against_measurements": {"summary": "This method failed its check, against 20 barriers for holes by photoemission on MoS₂ and WS₂ of one or more layers. A change of insulator was 1.31 eV off (root mean square), where 0.5 was allowed and predicting no change gives 1.28. The values were 1.0 eV off, and the worst, one each of TiO₂ and ZnO, 2.5 eV. Three changes of channel on silica were 0.95 eV off, against 0.57. Six conduction edges by internal photoemission were from 0.4 eV too low to 1.4 eV too high. These figures are from before hydrogen was tethered to the anions in the melt. The channel's gap, which the barrier for electrons subtracts, is unchecked, as are the density, the permittivity and the bonds.", "properties": {}}, "caveats": ["The barriers rest on the dipoles of the film's faces, which the potential and the assumed amount of hydrogen set, and the standard errors leave that out. The potential feels no long-range field, and nothing keeps a film unpolarised. So a stack's barriers are for the film's middle, between faces whose own can differ by 2 eV. An insulator that is grown on a sheet may meet it quite differently, and its screening of the sheet's gap isn't included.", "A stack has a gap if r²SCAN gives it over 0.3 eV at its one k-point. The others are averaged in, and the mean is unsound if they are the majority.", "By our own rule, a cell is partly crystallised if its cations' strongest Bragg peak is over half a perfect crystal's. Glassy ones have 0.15 to 0.4 of it, and some lie between.", "The hybrid's gaps of these glasses can miss those of real films by about 2 eV either way. Silica's is 9.9 eV against a measured 8.9 (Afanas'ev and Stesmans, 2000).", "The quick quench leaves defects in some films, such as molecules of water, or silicon with under four anions."], "this_stack": {"electron_barrier_ev": 2.973, "hole_barrier_ev": 1.085, "r2scan_gap_at_one_k_point_ev": 1.226}, "mean_of_all_stacks": {"electron_barrier_ev": 3.014, "hole_barrier_ev": 1.044, "percent_with_a_gap": 100.0}, "partly_crystallised": false, "strongest_bragg_peak_of_the_cations": 0.226, "closest_pair_across_without_hydrogen": {"atoms": "S–O", "angstrom": 2.87}, "hydrogens_on_no_anion": 0, "oxygens_with_two_or_more_hydrogens": 1, "quench_ps": 14.4, "structure_from_learned_potential": {"lattice_angstrom": [[11.0, 0.0, 0.0], [-5.5, 9.526, 0.0], [0.0, 0.0, 25.868]], "sites_fractional": [["Mo", 0.1779, 0.6666, 0.0636], ["S", 0.8464, 0.3318, 0.0066], ["S", 0.8437, 0.3343, 0.1249], ["Mo", 0.3443, 0.001, 0.0638], ["S", 0.0105, 0.6666, 0.0035], ["S", 0.009, 0.6663, 0.1226], ["Mo", 0.1769, 0.169, 0.0635], ["S", 0.844, 0.8359, 0.0031], ["S", 0.8433, 0.8337, 0.1236], ["Mo", 0.3437, 0.5004, 0.0636], ["S", 0.0098, 0.1679, 0.0042], ["S", 0.0108, 0.1659, 0.1247], ["Mo", 0.5107, 0.8334, 0.0639], ["S", 0.1763, 0.4989, 0.0039], ["S", 0.1792, 0.5019, 0.1245], ["Mo", 0.5088, 0.3324, 0.0632], ["S", 0.1771, 0.0013, 0.0041], ["S", 0.1771, 0.0034, 0.1228], ["Mo", 0.6768, 0.6689, 0.0627], ["S", 0.3432, 0.3339, 0.0031], ["S", 0.344, 0.3346, 0.1236], ["Mo", 0.8441, 0.0008, 0.0641], ["S", 0.5094, 0.6675, 0.0032], ["S", 0.5107, 0.6672, 0.1234], ["Mo", 0.6764, 0.1658, 0.065], ["S", 0.3444, 0.8341, 0.0037], ["S", 0.3444, 0.8341, 0.1239], ["Mo", 0.8438, 0.4995, 0.0636], ["S", 0.5112, 0.1662, 0.0039], ["S", 0.5092, 0.1677, 0.1243], ["Mo", 0.0094, 0.8343, 0.0633], ["S", 0.6769, 0.4997, 0.0035], ["S", 0.6765, 0.5021, 0.1219], ["Mo", 0.0125, 0.3334, 0.0654], ["S", 0.6773, 0.0011, 0.0044], ["S", 0.6771, 0.9989, 0.1247], ["Mg", 0.132, 0.4222, 0.8317], ["O", 0.3302, 0.5625, 0.8289], ["Mg", 0.9828, 0.8123, 0.3681], ["Al", 0.033, 0.2763, 0.3485], ["O", 0.5995, 0.3077, 0.3229], ["Mg", 0.3084, 0.2408, 0.8573], ["O", 0.9472, 0.6168, 0.2837], ["O", 0.6385, 0.6771, 0.6736], ["Mg", 0.3917, 0.6257, 0.4592], ["Al", 0.0238, 0.7216, 0.5677], ["O", 0.5535, 0.4331, 0.4188], ["Mg", 0.1401, 0.2763, 0.6451], ["O", 0.7736, 0.6982, 0.365], ["Mg", 0.72, 0.26, 0.8384], ["O", 0.3409, 0.4041, 0.6783], ["O", 0.4143, 0.6699, 0.6324], ["Al", 0.246, 0.082, 0.5503], ["O", 0.1127, 0.377, 0.7533], ["O", 0.4973, 0.1693, 0.8183], ["Al", 0.537, 0.2873, 0.3881], ["O", 0.6912, 0.6812, 0.476], ["O", 0.3328, 0.2791, 0.778], ["O", 0.6236, 0.192, 0.4021], ["Al", 0.25, 0.6743, 0.6279], ["O", 0.3384, 0.9175, 0.4541], ["Mg", 0.7994, 0.4232, 0.2881], ["O", 0.7129, 0.1253, 0.7842], ["O", 0.0979, 0.7286, 0.3808], ["O", 0.4883, 0.909, 0.3685], ["Al", 0.7558, 0.427, 0.7392], ["O", 0.9873, 0.1219, 0.3153], ["O", 0.9276, 0.1, 0.7714], ["O", 0.2453, 0.158, 0.4888], ["O", 0.2059, 0.1882, 0.5905], ["O", 0.8595, 0.3773, 0.5662], ["Mg", 0.7758, 0.1725, 0.6542], ["Mg", 0.0702, 0.4827, 0.7022], ["Al", 0.4841, 0.5252, 0.6391], ["O", 0.9213, 0.4474, 0.4498], ["O", 0.139, 0.8449, 0.219], ["Mg", 0.8424, 0.9733, 0.6106], ["Al", 0.037, 0.4384, 0.5762], ["Mg", 0.9193, 0.0449, 0.435], ["O", 0.7117, 0.6557, 0.8867], ["O", 0.3975, 0.0691, 0.553], ["O", 0.6716, 0.8446, 0.5784], ["O", 0.5089, 0.6617, 0.3929], ["Mg", 0.2821, 0.0104, 0.256], ["Mg", 0.5463, 0.1098, 0.7512], ["O", 0.1379, 0.2508, 0.8517], ["Mg", 0.5476, 0.4887, 0.5095], ["Mg", 0.5331, 0.5998, 0.8496], ["O", 0.4291, 0.7075, 0.7394], ["O", 0.8898, 0.0039, 0.5099], ["O", 0.9168, 0.8717, 0.6563], ["O", 0.8651, 0.6252, 0.6033], ["O", 0.9421, 0.3748, 0.3325], ["Mg", 0.6832, 0.6783, 0.297], ["O", 0.3506, 0.4424, 0.478], ["O", 0.5815, 0.8071, 0.8361], ["O", 0.9262, 0.1812, 0.6091], ["O", 0.3574, 0.8541, 0.6049], ["O", 0.5765, 0.2987, 0.73], ["Mg", 0.1868, 0.14, 0.3258], ["Al", 0.4407, 0.0265, 0.6346], ["O", 0.2847, 0.6558, 0.319], ["Al", 0.8977, 0.9829, 0.7133], ["Mg", 0.3596, 0.9946, 0.8445], ["O", 0.2208, 0.3947, 0.2557], ["O", 0.577, 0.4322, 0.6397], ["Mg", 0.3187, 0.3086, 0.4256], ["Mg", 0.4419, 0.8275, 0.2917], ["Al", 0.805, 0.685, 0.6538], ["O", 0.4869, 0.9683, 0.6953], ["O", 0.4403, 0.9923, 0.2724], ["Mg", 0.708, 0.4045, 0.6024], ["O", 0.1112, 0.9073, 0.5708], ["Mg", 0.0606, 0.6464, 0.4483], ["Al", 0.6906, 0.6622, 0.7401], ["O", 0.8624, 0.3505, 0.7167], ["Mg", 0.8296, 0.2974, 0.403], ["Al", 0.5198, 0.3467, 0.7947], ["Mg", 0.5287, 0.0899, 0.3334], ["Mg", 0.9004, 0.8281, 0.4898], ["O", 0.6175, 0.1759, 0.6199], ["O", 0.8453, 0.8001, 0.2541], ["O", 0.7112, 0.3226, 0.9076], ["Mg", 0.3213, 0.8118, 0.7275], ["O", 0.793, 0.8368, 0.7566], ["O", 0.4759, 0.5412, 0.5695], ["Mg", 0.1353, 0.2051, 0.7634], ["O", 0.7599, 0.9945, 0.6802], ["Mg", 0.8262, 0.4748, 0.5067], ["Mg", 0.2937, 0.7771, 0.3932], ["O", 0.3317, 0.2093, 0.2681], ["O", 0.7105, 0.9446, 0.4229], ["O", 0.5533, 0.536, 0.7749], ["Mg", 0.0861, 0.4134, 0.4554], ["Mg", 0.6917, 0.4749, 0.8804], ["Mg", 0.597, 0.1868, 0.543], ["O", 0.3397, 0.8444, 0.8029], ["Mg", 0.7345, 0.9548, 0.7976], ["O", 0.1254, 0.634, 0.5714], ["Al", 0.9956, 0.7871, 0.2623], ["O", 0.3259, 0.0772, 0.6619], ["Mg", 0.557, 0.0166, 0.4415], ["Al", 0.5011, 0.7132, 0.5714], ["Mg", 0.6817, 0.9024, 0.5043], ["O", 0.6441, 0.8453, 0.3057], ["Al", 0.5034, 0.3504, 0.2757], ["O", 0.6536, 0.3968, 0.2349], ["Mg", 0.4268, 0.2768, 0.682], ["O", 0.0758, 0.3525, 0.5259], ["O", 0.1017, 0.9317, 0.3061], ["O", 0.4946, 0.3993, 0.8622], ["O", 0.1698, 0.6812, 0.6862], ["Mg", 0.3601, 0.8793, 0.5294], ["Al", 0.9019, 0.2509, 0.7716], ["O", 0.0214, 0.9377, 0.4263], ["O", 0.3505, 0.1683, 0.3848], ["O", 0.0777, 0.1126, 0.6946], ["O", 0.5065, 0.5044, 0.2942], ["O", 0.9617, 0.6874, 0.5028], ["Al", 0.6058, 0.8415, 0.373], ["O", 0.2169, 0.6073, 0.4381], ["Mg", 0.2322, 0.3135, 0.5317], ["Mg", 0.0821, 0.5939, 0.3264], ["Al", 0.4194, 0.7387, 0.8066], ["Mg", 0.5628, 0.8256, 0.6814], ["Mg", 0.3562, 0.488, 0.7504], ["O", 0.2428, 0.0468, 0.8803], ["Mg", 0.8758, 0.1781, 0.5355], ["O", 0.9712, 0.2366, 0.414], ["O", 0.8036, 0.5978, 0.7142], ["O", 0.9304, 0.3409, 0.8304], ["Mg", 0.3461, 0.514, 0.3245], ["O", 0.6341, 0.3789, 0.5281], ["Al", 0.644, 0.6198, 0.4122], ["O", 0.2165, 0.335, 0.3615], ["Mg", 0.8448, 0.9618, 0.281], ["O", 0.4622, 0.7704, 0.5122], ["O", 0.1316, 0.4575, 0.6329], ["O", 0.7238, 0.4311, 0.8063], ["Mg", 0.2317, 0.0159, 0.4381], ["Mg", 0.1299, 0.0077, 0.6453], ["O", 0.6738, 0.0868, 0.5056], ["H", 0.2119, 0.4293, 0.2224], ["H", 0.6672, 0.4358, 0.2005], ["H", 0.1406, 0.7903, 0.1904], ["H", 0.2513, 0.3261, 0.2489], ["H", 0.7942, 0.3405, 0.9259], ["H", 0.0498, 0.1843, 0.8666], ["H", 0.7818, 0.7501, 0.8938], ["H", 0.1835, 0.0054, 0.9097]]}, "structure_after_r2scan": {"lattice_angstrom": [[11.0, 0.0, 0.0], [-5.5, 9.526, 0.0], [0.0, 0.0, 25.868]], "sites_fractional": [["Mo", 0.2391, 0.6712, 0.057], ["S", 0.9059, 0.337, 0.9969], ["S", 0.9044, 0.338, 0.1179], ["Mo", 0.4057, 0.005, 0.0574], ["S", 0.0719, 0.6714, 0.9965], ["S", 0.0715, 0.6695, 0.1164], ["Mo", 0.2385, 0.1718, 0.0574], ["S", 0.9051, 0.8387, 0.9969], ["S", 0.9052, 0.838, 0.1179], ["Mo", 0.4055, 0.5049, 0.0574], ["S", 0.0708, 0.1706, 0.9975], ["S", 0.0721, 0.1712, 0.1183], ["Mo", 0.5714, 0.8379, 0.0575], ["S", 0.2382, 0.5039, 0.9969], ["S", 0.2391, 0.5051, 0.1178], ["Mo", 0.5709, 0.3373, 0.0569], ["S", 0.2386, 0.0047, 0.9974], ["S", 0.2398, 0.0064, 0.1173], ["Mo", 0.7381, 0.6727, 0.0574], ["S", 0.4041, 0.3377, 0.9966], ["S", 0.4053, 0.3381, 0.1178], ["Mo", 0.9051, 0.0046, 0.0579], ["S", 0.5714, 0.6719, 0.9969], ["S", 0.5717, 0.6717, 0.1181], ["Mo", 0.7383, 0.1717, 0.0572], ["S", 0.4056, 0.8383, 0.9967], ["S", 0.4046, 0.8378, 0.1178], ["Mo", 0.9045, 0.5035, 0.0567], ["S", 0.5713, 0.1708, 0.9967], ["S", 0.5718, 0.1718, 0.1177], ["Mo", 0.0716, 0.8382, 0.0574], ["S", 0.7376, 0.5061, 0.9974], ["S", 0.7385, 0.5051, 0.1167], ["Mo", 0.0717, 0.3378, 0.0578], ["S", 0.7385, 0.0046, 0.9971], ["S", 0.738, 0.005, 0.1179], ["Mg", 0.1207, 0.4249, 0.8368], ["O", 0.3199, 0.5653, 0.8335], ["Mg", 0.9693, 0.811, 0.3689], ["Al", 0.0189, 0.2736, 0.35], ["O", 0.5818, 0.3034, 0.3216], ["Mg", 0.2881, 0.2584, 0.8649], ["O", 0.9328, 0.6134, 0.2817], ["O", 0.6149, 0.6763, 0.6804], ["Mg", 0.3774, 0.6241, 0.4588], ["Al", 0.0102, 0.7212, 0.5697], ["O", 0.5442, 0.4335, 0.4175], ["Mg", 0.1147, 0.2641, 0.6425], ["O", 0.7597, 0.6985, 0.3642], ["Mg", 0.7029, 0.2542, 0.8407], ["O", 0.3299, 0.3973, 0.6823], ["O", 0.398, 0.6652, 0.6347], ["Al", 0.2338, 0.084, 0.5513], ["O", 0.1008, 0.3774, 0.7575], ["O", 0.4865, 0.1693, 0.8211], ["Al", 0.5255, 0.2872, 0.3875], ["O", 0.6799, 0.6805, 0.4762], ["O", 0.31, 0.2819, 0.7877], ["O", 0.6098, 0.1905, 0.4019], ["Al", 0.2366, 0.6748, 0.6299], ["O", 0.3262, 0.9148, 0.4551], ["Mg", 0.7824, 0.4205, 0.2885], ["O", 0.7014, 0.1241, 0.7865], ["O", 0.0827, 0.7253, 0.3808], ["O", 0.4709, 0.906, 0.3685], ["Al", 0.739, 0.4236, 0.7416], ["O", 0.9725, 0.1181, 0.3175], ["O", 0.9214, 0.1015, 0.7734], ["O", 0.2381, 0.1583, 0.4891], ["O", 0.2005, 0.1946, 0.591], ["O", 0.8474, 0.3732, 0.5664], ["Mg", 0.76, 0.1664, 0.6565], ["Mg", 0.0565, 0.4809, 0.7047], ["Al", 0.4647, 0.5287, 0.6434], ["O", 0.9066, 0.4452, 0.4508], ["O", 0.1113, 0.8483, 0.2149], ["Mg", 0.8194, 0.9589, 0.614], ["Al", 0.0254, 0.4401, 0.5776], ["Mg", 0.9042, 0.0421, 0.4352], ["O", 0.7071, 0.6606, 0.8896], ["O", 0.3844, 0.0679, 0.5558], ["O", 0.6556, 0.8264, 0.5786], ["O", 0.4962, 0.6612, 0.3928], ["Mg", 0.259, 0.0051, 0.2553], ["Mg", 0.5344, 0.1097, 0.7531], ["O", 0.1389, 0.2944, 0.8839], ["Mg", 0.5388, 0.4924, 0.5114], ["Mg", 0.5217, 0.601, 0.8533], ["O", 0.4116, 0.7068, 0.744], ["O", 0.8736, 0.9998, 0.5097], ["O", 0.8906, 0.855, 0.6593], ["O", 0.8535, 0.6216, 0.6049], ["O", 0.9278, 0.372, 0.333], ["Mg", 0.6633, 0.6748, 0.2968], ["O", 0.3457, 0.4449, 0.4772], ["O", 0.5705, 0.8089, 0.8398], ["O", 0.9054, 0.1673, 0.6106], ["O", 0.3471, 0.8526, 0.6063], ["O", 0.5573, 0.2979, 0.7319], ["Mg", 0.172, 0.1384, 0.3266], ["Al", 0.4245, 0.0239, 0.636], ["O", 0.2687, 0.6516, 0.319], ["Al", 0.8801, 0.973, 0.7153], ["Mg", 0.3324, 0.9986, 0.8431], ["O", 0.1991, 0.3888, 0.2572], ["O", 0.5858, 0.4601, 0.6404], ["Mg", 0.3049, 0.303, 0.4276], ["Mg", 0.4254, 0.8238, 0.2924], ["Al", 0.7686, 0.6615, 0.6544], ["O", 0.4698, 0.9665, 0.6978], ["O", 0.4151, 0.9846, 0.2728], ["Mg", 0.7011, 0.4054, 0.6035], ["O", 0.0966, 0.9075, 0.5724], ["Mg", 0.0464, 0.644, 0.4489], ["Al", 0.6769, 0.661, 0.7443], ["O", 0.8479, 0.3485, 0.7203], ["Mg", 0.8159, 0.2958, 0.4034], ["Al", 0.5011, 0.3433, 0.799], ["Mg", 0.498, 0.0829, 0.3348], ["Mg", 0.8891, 0.8279, 0.4912], ["O", 0.6022, 0.1786, 0.6232], ["O", 0.824, 0.7948, 0.2529], ["O", 0.7362, 0.3449, 0.9101], ["Mg", 0.3042, 0.8101, 0.7313], ["O", 0.7821, 0.8348, 0.762], ["O", 0.4429, 0.5253, 0.5716], ["Mg", 0.127, 0.2072, 0.7566], ["O", 0.7415, 0.9879, 0.684], ["Mg", 0.8133, 0.4734, 0.5078], ["Mg", 0.2781, 0.7736, 0.3938], ["O", 0.3134, 0.2054, 0.2671], ["O", 0.6944, 0.944, 0.4231], ["O", 0.5398, 0.5339, 0.7799], ["Mg", 0.0711, 0.4101, 0.4577], ["Mg", 0.687, 0.4791, 0.8804], ["Mg", 0.584, 0.1856, 0.5448], ["O", 0.3229, 0.8442, 0.807], ["Mg", 0.7246, 0.9562, 0.8009], ["O", 0.1126, 0.6336, 0.5739], ["Al", 0.9744, 0.783, 0.2617], ["O", 0.3104, 0.0761, 0.663], ["Mg", 0.5453, 0.0162, 0.4422], ["Al", 0.4811, 0.7046, 0.5724], ["Mg", 0.6662, 0.8959, 0.5055], ["O", 0.6278, 0.8438, 0.306], ["Al", 0.4853, 0.3469, 0.2749], ["O", 0.6363, 0.3948, 0.2336], ["Mg", 0.4247, 0.2795, 0.6771], ["O", 0.0696, 0.3549, 0.5287], ["O", 0.0816, 0.9271, 0.3054], ["O", 0.4859, 0.3992, 0.8681], ["O", 0.1569, 0.68, 0.6882], ["Mg", 0.3509, 0.8803, 0.5305], ["Al", 0.8912, 0.2498, 0.7751], ["O", 0.0098, 0.9372, 0.4268], ["O", 0.3394, 0.1634, 0.3839], ["O", 0.0569, 0.103, 0.6927], ["O", 0.4884, 0.5007, 0.2932], ["O", 0.9507, 0.6867, 0.5043], ["Al", 0.59, 0.8408, 0.3732], ["O", 0.2015, 0.6029, 0.4381], ["Mg", 0.2417, 0.3366, 0.5369], ["Mg", 0.0668, 0.5908, 0.3263], ["Al", 0.4063, 0.7412, 0.8112], ["Mg", 0.5443, 0.8227, 0.6864], ["Mg", 0.3438, 0.4896, 0.7553], ["O", 0.2158, 0.055, 0.8775], ["Mg", 0.866, 0.1731, 0.5371], ["O", 0.9572, 0.235, 0.4153], ["O", 0.7844, 0.5926, 0.7174], ["O", 0.917, 0.3369, 0.8347], ["Mg", 0.3312, 0.5114, 0.3265], ["O", 0.6216, 0.3788, 0.5301], ["Al", 0.6315, 0.6196, 0.4124], ["O", 0.2024, 0.3307, 0.3625], ["Mg", 0.8309, 0.956, 0.2847], ["O", 0.4459, 0.7646, 0.5135], ["O", 0.1132, 0.4503, 0.6353], ["O", 0.7089, 0.4265, 0.8086], ["Mg", 0.2201, 0.0136, 0.4395], ["Mg", 0.1103, 0.9941, 0.6469], ["O", 0.6567, 0.0807, 0.5078], ["H", 0.1949, 0.4307, 0.225], ["H", 0.6569, 0.4451, 0.2014], ["H", 0.1138, 0.7884, 0.1883], ["H", 0.2322, 0.3228, 0.2491], ["H", 0.8351, 0.3755, 0.9069], ["H", 0.0465, 0.2208, 0.8929], ["H", 0.7774, 0.7558, 0.883], ["H", 0.1291, 0.9986, 0.8953]]}, "definitions": "The barrier for holes is the channel's valence edge less the insulator's, and that for electrons is the insulator's conduction edge less the channel's. By our own rule, the glass's valence edge passes over one filled level for every 20 anions, which in oxides usually puts it 0.2 to 0.7 eV under the highest, and with nitrogen can put it further. Its conduction edge passes over up to as many empty levels that are spread over fewer than ten atoms.", "run_times": ["r²SCAN and HSE06 on the channel in our DFT code, 2 runs (3 to 12 atoms): 8 to 30 s each on 16 vCPUs (AMD EPYC, Intel Xeon).", "melt, quench and vibrations of the glass with PET-MAD, 6 runs (129 atoms): 3,215 to 3,412 s each on 4 vCPUs (AMD EPYC).", "r²SCAN relaxation of the glass in our DFT code, 6 runs (129 atoms): 93 to 545 s each on 16 vCPUs (AMD EPYC, Intel Xeon).", "levels of the glass in our DFT code, once with HSE06 and twice with dielectric-dependent PBE0, 6 runs (129 atoms): 276 to 616 s each on 16 vCPUs (AMD EPYC, Intel Xeon).", "melt and quench of the film with PET-MAD, 16 runs (154 atoms): 995 to 3,412 s each on 4 vCPUs (AMD EPYC, Intel Xeon).", "relaxation of the sheet on the film with PET-MAD and D3, 16 runs (190 atoms): 307 to 845 s each on 4 vCPUs (AMD EPYC, Intel Xeon).", "r²SCAN+rVV10 relaxation of the stack in our DFT code, 16 runs (190 atoms): 71 to 178 s each on 16 vCPUs (AMD EPYC, Intel Xeon)."]}